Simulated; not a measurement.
{"formula": "YMg", "space_group": "Pm-3m", "property": "relaxed structure and ground state", "method": {"name": "PBEsol", "program": "dft", "in_general": "The crystal is relaxed with density functional theory in a plane-wave PAW code, using PBEsol, a GGA functional, with spin. DFT starts from a learned potential's guess (PET-MAD or PET-OMat) where that lies near the starting structure, and from the starting structure too where the guess goes far. A few collinear magnetic orders are tried wherever a moment survives, and the relaxation keeps the starting symmetry unless such an order lowers it. All this is at 0 K, for perfectly ordered crystals, without zero-point energy, spin–orbit coupling, a Hubbard U or long-range dispersion forces."}, "values": {"volume_Å3_per_atom": 26.55, "density_g_per_cm3": 3.54, "formation_energy_eV_per_atom": -0.104, "band_gap_eV": 0.0, "magnetic_order": "none"}, "structure": {"cell": {"a": 3.759}, "sites": [["Y", "1a", 0, 0, 0], ["Mg", "1b", 0.5, 0.5, 0.5]], "relaxed_in": "PBEsol", "starting_structure": "a measured one from the Crystallography Open Database", "before_relaxation": {"space_group": "Pm-3m", "cell": {"a": 3.797}, "sites": [["Y", "1a", 0, 0, 0], ["Mg", "1b", 0.5, 0.5, 0.5]]}}, "measured": ["Measured at an unlisted temperature: a = 3.797 Å (Zanicchi et al., Journal of the Less-Common Metals 142, L31, 1988; COD 1539461). The relaxed volume is 3.0% smaller."], "notes_on_the_results": {"notes": ["Relaxed YMg: space group Pm-3m, 2 atoms in the primitive cell, 26.55 Å³ per atom, 3.54 g/cm³", "Neighbours: Y has 8 Mg at 3.25 Å and 6 Y at 3.76 Å. Mg has 8 Y at 3.25 Å [cube]. The shortest Mg–Mg distance is 3.76 Å.", "Formation energy: −0.104 eV per atom, from hcp Y (space group P6_3/mmc) and hcp Mg (space group P6_3/mmc).", "Magnetism: no moments. No lower state came from starting with parallel or opposed spins.", "Band gap (PBEsol): none, so it is a metal. The density of states at the Fermi level, averaged over about 0.1 eV, is 1.44 per eV per atom."]}, "run_times": {"this_calculation": ["PBEsol single point, 9 runs: from 2 s (2 atoms, 11×11×11 k-mesh, light settings) to 4 s (4 atoms, 512 k-points, spin-polarised, light settings) on 4 vCPUs (AMD EPYC), summing to 27 s.", "PBEsol relaxation, 2 runs (2 atoms): 4 s (13×13×13 k-mesh, 5 steps) and 5 s (4,000 k-points, 4 steps) on 4 vCPUs (AMD EPYC).", "PBEsol single point with band energies (2 atoms, 864 k-points, bands at 146 k-points): 3 s on 4 vCPUs (AMD EPYC).", "Together these used 2.6 vCPU-minutes."]}}